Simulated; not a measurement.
{"formula": "YbThSi2O7", "space_group": "C2", "property": "refractive index and optical absorption", "method": {"name": "r²SCAN with spin–orbit coupling, by independent particles, with the shift that would give HSE06's gap without the coupling, and without excitons, local fields or phonons", "program": "dft"}, "notes": ["Optical spectrum by independent particles, in the DFT code with r²SCAN and spin–orbit coupling, on the structure that r²SCAN relaxed, without excitons, local fields or phonons. Each transition is smeared by 0.1 eV, which limits how well an onset is placed.", "The remaining notes are on the crystal's structure and ground state.", "r²SCAN binds trivalent Yb too weakly, by about 0.6 eV for each Yb atom beyond its usual error, and divalent YbCl₂ by 0.4, in our tests against measurement.", "r²SCAN puts ytterbium's filled 4f states too high, so the real gap may be much wider than r²SCAN's.", "With spin–orbit coupling a gap in r²SCAN is usually too narrow, so it needn't be nearer the real one than the gap without."], "caution": "Some of these results are doubtful; see the notes after them.", "values": {"refractive_index_at_589_nm": null, "onset_of_direct_absorption_at_1_per_μm_eV": null}, "structure": {"cell": {"a": 7.041, "b": 9.212, "c": 4.797, "beta": 101.31}, "sites": [["Yb", "2a", 0, 0, 0], ["Th", "2a", 0, 0.6099, 0], ["Si", "4c", 0.2146, 0.3031, 0.4162], ["O", "2b", 0, 0.3063, 0.5], ["O", "4c", 0.1275, 0.8014, 0.2875], ["O", "4c", 0.2325, 0.4482, 0.2281], ["O", "4c", 0.2381, 0.1578, 0.2312]], "relaxed_in": "r²SCAN", "starting_structure": "a calculated one from the Alexandria database"}, "ground_state": {"method": "r²SCAN", "program": "dft", "energy_above_hull_meV_per_atom": 49, "magnetic_order": "none"}, "notes_on_the_results": {"notes": ["Since the unshifted direct gap with the coupling is so narrow, none of the figures in these notes is given as a value.", "Every transition is moved up by 1.62 eV, which without the coupling would make the least direct gap 1.80 eV, as in HSE06. The coupling narrows r²SCAN's least direct gap by 0.16 eV, to 0.01 eV, which the shift makes 1.63 eV. It narrows r²SCAN's band gap by 0.16 eV, and the same change turns the 1.79 eV in HSE06 into 1.63 eV.", "Averaged over polarisations, absorption reaches 1 per μm (10⁴ cm⁻¹) at 1.63 eV, which is at the band gap of 1.63 eV, and 10 per μm at 1.72 eV. At 589 nm (2.10 eV) it is 27 per μm. The value at 589 nm is rough: near that height above the edge, a sum on this k-mesh without the coupling is up to 20% off the converged absorption. The absorption that is given below without the coupling is the converged one.", "Up to 9 eV, the mean ε₂, smoothed by 0.1 eV, has a peak of 7.5 at 1.9 eV.", "With the ions held, the mean permittivity is 4.63 in the static limit, for a long-wave index of 2.15 and a birefringence of 0.101. At 589 nm the mean refractive index is 1.48 (1.27 along c, 1.48 along b and 1.73 perpendicular to the bc plane), with a birefringence of 0.465. That photon's energy lies above the direct gap, so the index there is the real part of a complex one, and can change fast with the wavelength. The mean index doesn't rise from 656 nm to 486, where it is 2.94 and 1.50, so it has no Abbe number.", "Sunlight (AM1.5G) offers 24.6 mA/cm² above the band gap of 1.63 eV, of which a film 500 nm thick on a mirror, with no reflection at its front, absorbs 24.5. With only the radiative loss of a perfect absorber with that gap, the film's efficiency would be 30.1%.", "Without the coupling, by the same functional and shift, absorption would reach 1 per μm at 1.88 eV, which is 0.09 eV above its band gap of 1.79 eV; at 589 nm the absorption would be 7.1 per μm and the index 2.13; the film's efficiency would be 24.5%.", "The shift exceeds the unshifted direct gap with the coupling, so the strength of the absorption near the edge is uncertain. The coupling could be strong enough here to have inverted the bands, which this crystal's symmetry wouldn't show. If it has, this isn't an ordinary insulator's spectrum. With the coupling the unshifted direct gap is under 0.15 eV. In this sum one k-point at so narrow a gap stands for its whole cell of the mesh, or is missed, so the absorption near the edge and the permittivity can be out several times over. r²SCAN misplaces the f levels of Yb, so the transitions from or to them are unreliable.", "The remaining notes are on the crystal's structure and ground state.", "Spin–orbit coupling takes the ground state's density of states at the Fermi level from 0.00 to 1.24 per eV per atom."], "on_the_method": {"known_error": "Our tests don't cover a spectrum that fails its checks."}}, "run_times": {"this_property": ["r²SCAN single point (11 atoms, 75 k-points): 16 s on 4 vCPUs (Intel Xeon).", "HSE06 single point (11 atoms, 96 k-points): 65 s on 16 vCPUs (Intel Xeon).", "r²SCAN+SOC single point with band energies (11 atoms, 96 k-points, with a search for the band edges over many further k-points): 23 s on 16 vCPUs (Intel Xeon).", "r²SCAN+SOC ground state and band symmetries (11 atoms, 6×6×6 k-mesh): 1.9 min on 16 vCPUs (Intel Xeon).", "r²SCAN+SOC single point with independent-particle optics (11 atoms, 432 k-points, 3,456-point k-mesh for the optics, 102 empty bands): 38 min on 32 vCPUs (Intel Xeon).", "r²SCAN single point with independent-particle optics (11 atoms, 432 k-points, 3,456-point k-mesh for the optics, 94 bands): 2.1 min on 16 vCPUs (Intel Xeon).", "r²SCAN single point with independent-particle optics (11 atoms, 252 k-points, 63-point k-mesh for the optics, 94 bands, k·p interpolation between the k-points): 97 s on 4 vCPUs (Intel Xeon).", "Together these used 22 vCPU-hours."]}}